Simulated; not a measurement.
{"formula": "Ca2N", "space_group": "R-3m", "property": "the elastic constants, and the bulk, shear and Young's moduli, in a hybrid", "method": {"name": "small strains in a hybrid, starting from the crystal as relaxed in B3LYP", "program": "dft", "run_in": "B3LYP", "as_run": ["The DFT code strained the relaxed crystal in B3LYP. Its stresses are corrected for a coarse k-mesh by runs of r²SCAN. r²SCAN has next to no gap there, so a second coarse mesh checks that correction. With unscreened exchange a metal's shear constants may be further off."], "by_quantity": ["bulk modulus: B3LYP, Hill's mean"], "in_general": "The crystal is strained slightly along each independent direction, in the hybrid that relaxed it and its own magnetic order. Each cell's atoms are relaxed on a coarse k-mesh, and r²SCAN's change of stress on a fine one corrects for that, except in a magnetic or correlated insulator, or where a strain nearly closes r²SCAN's gap. The moduli are Hill's means at 0 K. The DFT code relaxes the crystal and each strained cell's atoms, and gives the stresses. Our own scripts combine them and fit the constants.", "caveats": ["Those differ slightly, which adds to the error of any difference between the runs, and can by itself fail a check."]}, "caution": "Some of these results are doubtful; see the notes after them.", "values": {"bulk_modulus_in_GPa": 35, "shear_modulus_in_GPa": 15, "Young's_modulus_in_GPa": 39}, "structure": {"cell": {"a": 3.62, "c": 19.397}, "sites": [["Ca", "6c", 0, 0, 0.2693], ["N", "3a", 0, 0, 0]], "relaxed_in": "B3LYP", "starting_structure": "a measured one from the Crystallography Open Database"}, "notes_on_the_results": {"notes": ["The DFT code strained the relaxed crystal in B3LYP. Its stresses are corrected for a coarse k-mesh by runs of r²SCAN. r²SCAN has next to no gap there, so a second coarse mesh checks that correction. With unscreened exchange a metal's shear constants may be further off.", "Elastic constants in GPa (atoms relaxed under strains of about 2%, x along a and y in the plane of a and b): C₁₁ = 105, C₁₂ = 29.5, C₁₃ = 4.3, C₃₃ = 54.7, C₄₄ = 2.8, C₁₄ = −1.2.", "A polycrystal, by Hill's mean: bulk modulus 35.1 GPa, shear modulus 15.0 GPa, Young's modulus 39.4 GPa, Poisson's ratio 0.31. The crystal is so anisotropic that the mean is only a rough guide, since Reuss's and Voigt's bounds put the shear modulus between 6.2 and 23.8 GPa.", "With 500 k-points on the coarse mesh in place of 432, the bulk and shear moduli are 35.1 and 15.1 GPa, and single strains' stiffnesses move by up to 2%.", "Held at B3LYP's lattice and not its own, and with its atoms relaxed, r²SCAN gives a bulk modulus of 33.9 GPa and a shear modulus of 15.7 GPa."], "on_the_method": {"caveats": ["With 500 k-points on the coarse mesh in place of 432, the bulk and shear moduli are 35.1 and 15.1 GPa, and single strains' stiffnesses move by up to 2%."]}}, "run_times": {"this_calculation": ["r²SCAN relaxation in a fixed cell for the elastic constants, 5 runs (3 atoms, 20×20×20 k-mesh): from 11 s (3 steps) to 95 s (5 steps) on 16 vCPUs, summing to 4.5 min.", "B3LYP relaxation in a fixed cell for the elastic constants, 4 runs (3 atoms, 432 k-points, 3 steps): 2.5 to 4.1 min each on 16 vCPUs (AMD EPYC), summing to 13 min.", "r²SCAN single point for the elastic constants, 8 runs (3 atoms): from 4 s (432 k-points) to 5 s (500 k-points) on 4 vCPUs (AMD EPYC), summing to 34 s.", "r²SCAN single point for the elastic constants, 4 runs (3 atoms, 20×20×20 k-mesh): 14 to 17 s each on 16 vCPUs (AMD EPYC), summing to 59 s.", "B3LYP single point for the elastic constants, 4 runs (3 atoms, 500 k-points): 39 to 84 s each on 16 vCPUs (AMD EPYC), summing to 3.6 min.", "Together these used 5.9 vCPU-hours."]}}